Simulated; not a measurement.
{"formula": "NbH", "space_group": "Cccm", "property": "orbital make-up of the electronic states", "method": {"name": "r²SCAN, with Löwdin's projections of the states", "program": "our DFT code", "known_error": "In our tests on 61 crystals, our DFT code and VASP agreed within 0.05 eV on a centre and 1 point on a share nine times in ten, but another choice of orbitals often changes a share by 10 to 60% of itself, and typically moves a centre by 0.1 eV, or by 0.3 for an early metal's d and 0.7 for a metal's p."}, "notes": ["Our DFT code projects the states on free atoms' orbitals, made orthogonal by Löwdin's method, and our own script averages over energy, so counts and shares are approximate.", "A shell's centre is the mean energy of the middle 80% of its filled states, over all its element's atoms, and its marks are the means around their 10% and 90% points. Its count includes its share of the bonds, so a formally empty shell has one too.", "Energies are from the Fermi level, and states are counted down to −12 eV, or −17 for Nb 4d. A shell may have gaps between its marks, so its centre is a mean and needn't be a level. Weight in a distant band can pull a mark far out, and the centre too.", "Densities of states are of both spins, and are converged to about 5%, except beside narrow peaks and in dips. Those at the Fermi level are averaged over about 0.1 eV, so beside a steep edge they take in its tail.", "The rest of the states lies in shells that aren't named, such as most elements' outer s, or in no orbital, as between the atoms. Most metals' empty p shells aren't projected on, so their neighbours' counts and shares take in part of that weight."], "structure": {"cell": {"a": 3.506, "b": 4.828, "c": 4.906}, "sites": [["Nb", "4e", 0.25, 0.25, 0], ["H", "4a", 0, 0, 0.25]], "relaxed_in": "r²SCAN", "starting_structure": "a calculated one from the Materials Cloud three-dimensional crystals database, as copied in the data set Massive Atomic Diversity"}, "values": {"filled_shells": {"Nb 4d": {"electrons_per_atom": 4.3, "centre_eV": -2.68, "lower_mark_eV": -6.9, "upper_mark_eV": -0.9}, "H 1s": {"electrons_per_atom": 1.0, "centre_eV": -7.18, "lower_mark_eV": -8.7, "upper_mark_eV": -5.3}}, "states_at_the_fermi_level_per_eV_per_atom": 0.25, "mean_states_per_eV_per_atom_in_ranges_from_the_fermi_level": {"−1.5 to 0 eV": 0.36, "−0.3 to 0 eV": 0.22, "0 to 0.3 eV": 0.29, "0 to 1.5 eV": 0.47}, "shares_at_the_fermi_level_percent": {"Nb 4d": 90, "the rest": 9}, "states_at_the_fermi_level_per_eV_per_atom_of_its_element": {"Nb 4d": 0.45, "H 1s": 0.002}}, "ground_state": {"method": "r²SCAN", "program": "our DFT code", "energy_above_hull_meV_per_atom": 0, "magnetic_order": "none"}, "notes_on_the_results": {"notes": ["Within 1.5 eV of the Fermi level the density of states, per eV and atom and averaged over about 0.1 eV, is highest (0.64) at −1.30 eV. Within 1.5 eV of the Fermi level it is lowest (0.19) at −0.55 eV."]}, "run_times": {"this_property": ["Our DFT code, r²SCAN single point with density of states (4 atoms, 1,008 k-points, 7,406-point k-mesh for the density of states): 15 s on 4 vCPUs (AMD EPYC)."]}}